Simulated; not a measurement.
{"formula": "MnSbS3", "space_group": "Pnma", "property": "magnetic moments under pressure", "method": {"name": "r²SCAN+rVV10, from cells of slightly less and more volume with the shape and atoms relaxed, at 0 K", "program": "dft", "known_error": "In our tests of r²SCAN on three strongly magnetic metals, the net moment's fall with pressure was within 12% of the measured one in two of them, but three times too small in YFe₂, and in 29 crystals whose d ln m/d ln V was 1 or more, another meta-GGA found no magnetic order in half, and typically differed by a factor of two in the rest."}, "notes": ["Its molecules, chains or layers are only weakly bound to one another, so the modulus, and any slope per GPa, is rough.", "The values leave out spin–orbit coupling.", "The remaining notes are on the crystal's structure and ground state.", "r²SCAN+rVV10 can give a metal moments that are too large, or that the real one lacks, and can choose the wrong order."], "caution": "The crystal's structure or ground state is in some doubt; see the notes after the results.", "structure": {"cell": {"a": 8.684, "b": 3.737, "c": 12.821}, "sites": [["Mn", "4c", 0.1448, 0.25, 0.0432], ["Sb", "4c", 0.0223, 0.25, 0.6474], ["S", "4c", 0.1661, 0.25, 0.4785], ["S", "4c", 0.2878, 0.25, 0.2008], ["S", "4c", 0.5065, 0.25, 0.6076]], "relaxed_in": "r²SCAN+rVV10", "starting_structure": "a calculated one from the Alexandria database"}, "values": {"log_moment_slope_with_log_volume": 0.18, "hydrostatic_bulk_modulus_GPa": 37.7}, "ground_state": {"method": "r²SCAN+rVV10", "program": "dft", "energy_above_hull_meV_per_atom": 6, "magnetic_order": "antiferromagnetic"}, "notes_on_the_results": {"notes": ["With 2% less and more volume (steps of 0.02 in ln V), and the shape and atoms relaxed, in the same magnetic order, the pressure changes by +0.82 and −0.69 GPa, which is a bulk modulus of 37.7 GPa. Each 1% of volume changes a by 0.37%, b by 0.20% and c by 0.43%.", "The integral of the spin density's size, which is 0.85 μB per atom, changes by −0.38% when squeezed and by +0.35% when stretched, so d ln m/d ln V is 0.18.", "The remaining notes are on the crystal's structure and ground state.", "Against the structure on which the magnetic orders were first compared, the lowest one's relaxation strains the crystal by up to 1.2% and shifts atoms by up to 0.07 Å.", "The ground state's bands, in r²SCAN+rVV10, touch or overlap only slightly, and that functional can close a real gap."]}, "run_times": {"this_property": ["r²SCAN+rVV10 relaxation in a fixed cell, 9 runs (40 atoms, 120 k-points, spin-polarised): from 96 s (3 steps) to 3.3 min (4 steps) on 16 vCPUs (AMD EPYC), summing to 23 min."]}}